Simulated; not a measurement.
{"formula": "CaY2CBi", "space_group": "P4/mmm", "property": "electric field gradients and quadrupole couplings", "method": {"name": "r²SCAN", "program": "dft", "known_error": "In our tests on 74 crystals, 83 quadrupole couplings of various elements lay typically 10% from the measured ones, and within 25% four times in five, though small ones can be far off."}, "notes": ["The gradients are for atoms at rest. Vzz is the tensor's principal value of largest size. A coupling is the size of eQVzz/h, for the isotope's tabulated quadrupole moment Q (Stone, IAEA, INDC(NDS)-0833, 2021, and for Bi arXiv:2503.19488). The gradients are calculated with harder PAW data than usual, which can change the gradients at elements other than Bi by about a tenth.", "Spin–orbit coupling is left out, which can move the gradients at and beside Bi. In our tests it moved some heavy elements' by next to nothing, and Bi's in Bi₂Se₃ by over half."], "caution": "Some of these results are doubtful; see the notes after them.", "values": {"sites": {"Ca": {"Vzz_1e21_V_per_m2": -9.03, "asymmetry": 0.0, "isotope": "43Ca", "quadrupole_coupling_size_MHz": 8.91, "highest_NQR_line_MHz": 1.91}, "Y": {"Vzz_1e21_V_per_m2": -27.8, "asymmetry": 0.09}, "C": {"Vzz_1e21_V_per_m2": 0.94, "asymmetry": 0.0}, "Bi": {"Vzz_1e21_V_per_m2": 11.5, "asymmetry": 0.0, "Vzz_axis": "along c", "isotope": "209Bi", "quadrupole_coupling_size_MHz": 117, "highest_NQR_line_MHz": 19.6}}}, "structure": {"cell": {"a": 4.903, "c": 5.024}, "sites": [["Ca", "1a", 0, 0, 0], ["Y", "2e", 0, 0.5, 0.5], ["C", "1b", 0, 0, 0.5], ["Bi", "1c", 0.5, 0.5, 0]], "relaxed_in": "r²SCAN", "starting_structure": "a calculated one from the Alexandria database"}, "ground_state": {"method": "r²SCAN", "program": "dft", "energy_above_hull_meV_per_atom": 69, "magnetic_order": "none"}, "notes_on_the_results": {"notes": ["By Löwdin's projections, Bi's p orbital along the axis of Vzz holds 1.27 electrons, and the two across it 1.32 each on average. These counts move charge from anions to cations, so they compare only between sites with like neighbours, and to about 0.03 electron. In our tests an imbalance of under 0.2 electron followed the gradient poorly.", "At Ca, Y and C, a coarser mesh of k-points may change the gradient by up to a quarter, or by 0.04 × 10²¹ V/m² where it is small."]}, "run_times": {"this_property": ["r²SCAN single point with electric field gradients, 2 runs (5 atoms, 800 eV cutoff): 31 s (1,458 k-points) and 53 s (3,168 k-points) on 4 vCPUs (AMD EPYC).", "r²SCAN single point (5 atoms, 686 k-points): 13 s on 4 vCPUs (AMD EPYC).", "Together these used 6.5 vCPU-minutes."]}}